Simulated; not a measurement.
{"step": "Co(EtCp)2* → Co(cyclo[C(CHCH3)CHCHCHCH])(EtCp)* + H*", "covered_by": "Co*, 9 in the cell, or 6.1 a nm²", "abbreviations": {"EtCp": "ethylcyclopentadienyl, C7H9"}, "face": "CoSi₂(111)", "about": "Part of a network of reactions for the thermal atomic layer deposition of CoSi2 on itself. The slab was cut from the crystal at rev-vdW-DF2's lattice (a = 5.349 Å), and is 10.7 Å thick, with its lowest 50% of atoms held and Si outermost. In rev-vdW-DF2 it had the lowest surface energy of 18 endings of 9 low-index faces that aren't polar, each in its smallest cell, at chemical potentials midway between those of the film's equilibria with its two neighbouring solids. In rev-vdW-DF2's tests of this slab with Cl, CO and an adatom, a finer k-mesh than the energies' moved an energy of adsorption by up to 0.02 eV (1.6%), a wider cell (where the site was the same) by 0.01 eV (1.2%), and more held layers by 0.09 eV (7.5%), where the percentages are of those energies' mean size.", "method": "Plane-wave PAW DFT in our DFT code. rev-vdW-DF2 made the structures and vibrations, from starts that learned potentials proposed, and r²SCAN+rVV10, optB88-vdW and RPBE are single points on those structures. optB88-vdW is close kin to rev-vdW-DF2, so their agreement shows little. RPBE has no dispersion, so it binds large fragments too weakly, to the slab and to each other. A star marks what is adsorbed. Energies are electronic, with no zero-point energy unless they say so. PET-MAD ran with D3 dispersion. The slab is Co48Si96, with its lowest 72 atoms held, in a cell of 1.49 nm² by 32.5 Å, with a dipole correction. Its k-mesh is 2×2 shifted for structures and 3×3 shifted for energies, which are extrapolated from a Gaussian smearing of 0.2 eV. Each energy had a search for lower electronic states. rev-vdW-DF2's also tested for a magnet, and the other methods have spin only where it found one. But r²SCAN+rVV10, which favours magnets, was tried with spin on this layer in any case. In a bond or a structure the slab's atoms are marked (s) and the layer's (l), and z is from the slab's highest atom under the layer alone. Atoms count as bonded within 1.22 times the sum of their covalent radii plus 0.1 Å, and hollows of different stacking aren't told apart. Wavenumbers are with the slab held still, so by the reduced mass the stretch of a bond to one of its atoms is too low, by up to about half where that atom is much the lighter. The layer is held still too, so the stretch of a heavy atom's bond to one of its light atoms can be several times too low. The layer serves as the surface. Its atoms stay near their places in the lowest arrangement found in which all touch the slab, and none of the slab's moves by over about 1.8 Å. Each energy is taken against that layer alone. Whatever the equation names is added to the whole layer. Whether such a layer would form, or last at a process's temperature, isn't tested here. Each reactant and product is at its lowest found, in a cell of its own with the whole layer. But Co(EtCp)2* was sought by landing the free molecule, so a lower form may lie behind a barrier. A path may pass through such a form, and the values still count from the given one.", "the_layer_alone_in_rev-vdW-DF2": {"copies_by_their_bonds": {"Co to 3 Co and 4 Si": 9}}, "search": "The learned potential PET-MAD began 18 scans and 40 guesses with the bonds half made, and refined the lowest. DFT tried 2 of its lowest paths, and a lower one may exist. Moves between sites are taken to be faster than the step.", "known_errors": ["Against 15 barriers of small molecules on Ru, Rh, Ir and NiAl, derived from measurements (three are those of functionals that match molecular beams, one of them RPBE), the mean absolute error was 0.41 eV (46% of the mean size) in rev-vdW-DF2, 0.50 (55%) in r²SCAN+rVV10, 0.35 (39%) in optB88-vdW and 0.16 (18%) in RPBE. On average rev-vdW-DF2 put the 7 from the gas 0.56 eV (77%) too low, the 5 splittings on the surface 0.29 eV (31%) too low and the 3 recombinations 0.28 eV (22%) too high. In rev-vdW-DF2, 29 differences between them of over 0.2 eV (0.87 on average) were 58% off, and 86% had the right sign. So rev-vdW-DF2 missed our pass mark (0.2 eV and 25%, with differences under 50% off and 85% right in sign). RPBE met it. Trends between faces are barely tested. No measured case had a halogen, a precursor or a large ligand, or was on Mo or a silicide.", "In all 26 whole reactions that were checked against tabulated enthalpies (of metal halides, carbonyls and RuO₄), all four methods put the way from the gaseous precursor to the film too far uphill, by a mean 1.6 to 1.9 eV a molecule (47% to 57% of the mean size). Their spread doesn't show this error, and how it's shared among the steps is unknown.", "That check is of clean faces. Among spectators only two values were checked, water's binding among O on Ru and CO's barrier to burning among O on Rh (with 0.44 of a layer, against the measured 0.5), and the mean absolute error was 0.18 eV (20% of the mean size) in rev-vdW-DF2, 0.33 (37%) in r²SCAN+rVV10, 0.18 (21%) in optB88-vdW and 0.27 (30%) in RPBE. These are too few for a pass.", "A lower arrangement may exist. A fragment that is no step's reactant has seldom had such a start.", "Of 161 random states and tops on covered faces, a search twice as long from another seed found one lower by over 0.1 eV for 29 (18%), by 1.12 eV at most, and only a higher one for 25. It found one for 1 of the 2 that had none.", "In 14 random cases with no spin in the narrower cells, VASP's r²SCAN+rVV10 gave the saddles' heights over their two ends within 0.008 eV of this program's on average (1.0% of their mean size), and 0.04 eV at worst."], "outcome": "The top is a saddle that was converged on DFT's forces, with a negative curvature along its mode. DFT relaxations from its two sides gave the structures before and after it. Those could stop at 0.05 eV/Å, so either may be a shelf and no true minimum.", "top_above_the_reactants_eV": {"covered": {"rev-vdW-DF2": 0.42, "r²SCAN+rVV10": 0.46, "optB88-vdW": 0.49, "RPBE": 0.53, "range": "0.11 eV, 23% of their mean size (0.07 eV without RPBE)"}, "clean": {"rev-vdW-DF2": 1.3, "r²SCAN+rVV10": 1.34, "optB88-vdW": 1.38, "RPBE": 1.59}}, "top_above_the_free_molecule_eV": {"covered": {"rev-vdW-DF2": -1.69, "r²SCAN+rVV10": -1.46, "optB88-vdW": -1.6, "RPBE": 0.38, "range": "2.07 eV, 161% of their mean size (0.23 eV without RPBE)", "signs": "differ, but only by RPBE's"}, "clean": {"rev-vdW-DF2": -0.55, "r²SCAN+rVV10": -0.62, "optB88-vdW": -0.57, "RPBE": 1.03}}, "rise_of_the_top_from_the_clean_face_eV": {"rev-vdW-DF2": -1.14, "r²SCAN+rVV10": -0.84, "optB88-vdW": -1.03, "RPBE": -0.64, "range": "0.50 eV, 55% of their mean size (0.30 eV without RPBE)", "signs": "agree"}, "rates": {"about": "By transition-state theory, at kT/h over the highest in free energy of the top and the two sides, with no tunnelling, diffusion or count of equivalent paths. Where two fragments meet, a constant is per site, and is to be multiplied by both coverages. The adsorbate's atoms vibrate harmonically on a rigid slab, with imaginary modes and those under 50 cm⁻¹ raised to that, which understates the entropy of what is loosely bound. They leave out the layer's own vibrations and the entropy of its arrangements. The products apart have no energy here, so no rise to them is counted.", "°C": [200, 300, 400], "forward": {"rev-vdW-DF2_zero_point_change_to_the_top_eV": -0.12, "rev-vdW-DF2_prefactor_over_the_top_at_300_°C_per_s": "4.7e+12", "log10_rate_constant_per_s": {"rev-vdW-DF2": [9.5, 10.1, 10.5], "r²SCAN+rVV10": [9.0, 9.7, 10.2], "optB88-vdW": [8.6, 9.4, 9.9], "RPBE": [8.3, 9.1, 9.7], "range": [1.2, 1.0, 0.8], "range_without_RPBE": [0.9, 0.7, 0.6]}}, "from_the_gas": {"about": "Of an ideal gas that is trapped at every collision, and then either leaves or takes this step, on 15 sites a nm².", "collisions_per_site_and_s_at_10_Pa": [5200.0, 4700.0, 4300.0], "log10_chance_per_collision": {"rev-vdW-DF2": [0.0, 0.0, 0.0], "r²SCAN+rVV10": [0.0, 0.0, 0.0], "optB88-vdW": [0.0, 0.0, 0.0], "RPBE": [-10.2, -9.5, -9.0], "range": [10.2, 9.5, 9.0], "range_without_RPBE": [0.0, 0.0, 0.0]}}}, "in_rev-vdW-DF2": {"apart": {"Co(EtCp)2*": "C to 1 Co (×4)"}, "along_the_path": {"before": {"eV_against_the_top_on_the_structures_mesh": -0.43, "parting_C6–H7_Å": 1.14, "bonded": "C to 1 Co (×4)"}, "top": {"eV_against_the_top_on_the_structures_mesh": 0.0, "parting_C6–H7_Å": 1.57, "bonded": "C to 1 Co (×5); H to 1 Co"}, "after": {"eV_against_the_top_on_the_structures_mesh": -0.11, "parting_C6–H7_Å": 2.06, "bonded": "C to 1 Co (×5); H to 1 Co and 1 Si"}}, "at_the_top": {"bonds_to_the_slab_Å": {"C6–Co(l)": [2.18], "H7–Co(l)": [1.5], "C10–Co(l)": [2.15], "C12–Co(l)": [2.19], "C14–Co(l)": [2.22], "C16–Co(l)": [2.13]}, "own_bonds_Å": {"C2–C6": 1.52, "Co1–C9": 2.12, "C6–C9": 1.45, "Co1–C10": 2.08, "C9–C10": 1.46, "Co1–C12": 2.04, "C10–C12": 1.48, "Co1–C14": 2.05, "C12–C14": 1.48, "Co1–C16": 2.09, "C9–C16": 1.46, "C14–C16": 1.47, "C18–C22": 1.53, "Co1–C25": 2.08, "C22–C25": 1.5, "Co1–C26": 2.03, "C25–C26": 1.44, "Co1–C28": 2.07, "C26–C28": 1.43, "Co1–C30": 2.05, "C28–C30": 1.43, "Co1–C32": 2.07, "C25–C32": 1.42, "C30–C32": 1.44}, "bader_charge_e": -0.13, "bader_charges_e": {"Co1": 0.69, "C2": 0.03, "C6": -0.08, "C9": -0.06, "C10": -0.19, "C12": -0.19, "C14": -0.19, "C16": -0.2, "C18": 0.03, "C22": 0.07, "C25": -0.08, "C26": -0.12, "C28": -0.1, "C30": -0.11, "C32": -0.11}, "work_function_eV": {"the_layer_alone": 4.77, "with_it": 3.51}, "wavenumbers_cm-1": "641i 27 38 44 70 78 95 99 119 145 175 208 219 225 228 251 277 287 323 346 363 385 400 421 425 431 463 498 535 568 580 620 626 740 749 761 767 771 793 816 820 833 854 876 877 890 929 936 948 969 997 1005 1016 1031 1034 1042 1043 1060 1107 1152 1185 1186 1215 1243 1248 1267 1286 1297 1337 1341 1359 1360 1368 1380 1400 1426 1434 1439 1443 1454 1465 1976 2910 2917 2941 2945 2947 2985 3005 3008 3018 3093 3106 3119 3123 3128 3131 3140 3148", "structure_Å": "Co1 0.00 0.00 3.87; C2 3.50 1.35 3.20; H3 3.11 1.46 4.23; H4 4.60 1.31 3.25; H5 3.24 2.26 2.63; C6 2.94 0.10 2.54; H7 4.14 -0.12 1.55; H8 3.28 -0.82 3.04; C9 1.50 0.06 2.37; C10 0.67 -1.14 2.27; H11 1.03 -2.12 2.58; C12 -0.74 -0.73 2.11; H13 -1.61 -1.36 2.27; C14 -0.77 0.74 2.12; H15 -1.68 1.32 2.28; C16 0.61 1.22 2.28; H17 0.90 2.22 2.62; C18 -3.72 -0.70 4.33; H19 -4.07 0.15 4.93; H20 -3.40 -0.31 3.35; H21 -4.59 -1.35 4.15; C22 -2.61 -1.47 5.03; H23 -2.98 -1.85 6.00; H24 -2.35 -2.37 4.45; C25 -1.36 -0.68 5.29; C26 -0.04 -1.24 5.48; H27 0.20 -2.30 5.44; C28 0.89 -0.18 5.72; H29 1.96 -0.29 5.90; C30 0.17 1.05 5.62; H31 0.58 2.05 5.71; C32 -1.22 0.73 5.37; H33 -2.01 1.46 5.22; Co(l) 3.21 0.01 0.38; Co(l) 0.00 -1.77 0.33; Co(l) -0.01 1.81 0.33"}}, "notes": ["Co(EtCp)2* is bound differently on the clean face (no bond to the slab), so the two faces' values are of unlike states.", "Co(EtCp)2* is taken as it lands from the gas, with no full bond from its Co to the slab. A form with one may be much lower, and may be the one in which it lands on another face."], "doubts": ["Some of these results are doubtful; see the notes after them."], "notes_on_the_results": {"doubts": ["Co(EtCp)2* has a moment in r²SCAN+rVV10 that differs from rev-vdW-DF2's by over 2 μB, so that energy may include the slab's own magnetism.", "Co(EtCp)2* on the clean face has no bond to the surface, but a Bader charge of +0.62 e in rev-vdW-DF2. The energy of such a transfer of charge depends on the cell's area, and these functionals tend to overstate it.", "The top has a moment in r²SCAN+rVV10 that differs from rev-vdW-DF2's by over 2 μB, so that energy may include the slab's own magnetism.", "The layer alone has a moment in r²SCAN+rVV10 that differs from rev-vdW-DF2's by over 2 μB, so that energy may include the slab's own magnetism."]}, "run_times": ["a search for a fragment's layers with the learned potential PET-MAD (179 atoms): 6,278 s on 16 vCPUs (AMD EPYC).", "anneals by molecular dynamics, and relaxations with a learned potential, and not DFT (153 atoms): 101 s on one shared H100.", "relaxations with a learned potential, and not DFT (153 atoms): 1 s on one shared H100.", "rev-vdW-DF2 relaxation of a slab in our DFT code, 4 runs (153 atoms): 255 to 503 s each on 16 vCPUs (AMD EPYC, Intel Xeon).", "rev-vdW-DF2 single point on a slab in our DFT code, with a search for lower electronic states, 3 runs (153 atoms): 93 to 1,539 s each on 16 vCPUs (AMD EPYC, Intel Xeon).", "a search for a fragment's poses with the learned potential PET-MAD (186 atoms): 1,904 s on 16 vCPUs (AMD EPYC).", "a search for a step's saddles with the learned potential PET-MAD (186 atoms): 2,153 s on 16 vCPUs (AMD EPYC).", "rev-vdW-DF2 search for a saddle and its ends in our DFT code, with the learned potential PET-MAD choosing the steps (186 atoms): 2,197 s on 16 vCPUs (Intel Xeon).", "r²SCAN+rVV10 single point on a slab in our DFT code, with a search for lower electronic states, 2 runs (153 to 186 atoms): 317 to 482 s each on 16 vCPUs (AMD EPYC).", "optB88-vdW single point on a slab in our DFT code, with a search for lower electronic states, 2 runs (153 to 186 atoms): 103 to 119 s each on 16 vCPUs (AMD EPYC).", "RPBE single point on a slab in our DFT code, with a search for lower electronic states, 2 runs (153 to 186 atoms): 129 to 148 s each on 16 vCPUs (Intel Xeon).", "r²SCAN+rVV10 single point on a slab in our DFT code, with a search for lower electronic states, 2 runs (153 to 186 atoms): 706 to 1,817 s each on 32 vCPUs (AMD EPYC, Intel Xeon).", "a run of our DFT code that needed more memory (186 atoms): 640 s on 16 vCPUs (Intel Xeon).", "rev-vdW-DF2 single point on a slab in our DFT code, with a search for lower electronic states (186 atoms): 814 s on 32 vCPUs (AMD EPYC).", "rev-vdW-DF2 force constants of an adsorbate by finite differences in our DFT code, 6 runs (186 atoms): 1,071 to 2,257 s each on 16 vCPUs (AMD EPYC, Intel Xeon)."]}